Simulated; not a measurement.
{"formula": "C16H13N3O", "space_group": "Pc", "property": "Bader charges", "method": {"name": "r²SCAN+rVV10, with Bader's analysis of the density", "program": "our DFT code", "known_error": "In our tests on over 100 crystals, our DFT code's and VASP's mean charges of an element differed by 0.01 e in the median, and by about 0.3 e at most, in perchlorates, where our DFT code's match a calculation with all the electrons."}, "notes": ["Sites are numbered by element in the order of the structure's list, and are given only where an element's atoms differ by 0.05 e or more.", "A Bader charge is not an oxidation state: in a salt it's usually smaller, and in an alloy it also counts how the atoms share the space.", "Our own script averages the atoms' charges, and gives any maximum of the density on a bond between two like atoms of a non-metal or metalloid to those atoms.", "The remaining notes are on the crystal's structure and ground state.", "In a crystal of molecules, the gap in r²SCAN+rVV10 was typically 35 to 45% narrower than by G₀W₀ in our tests."], "values": {"mean_charges_e": {"C": 0.22, "H": 0.13, "O": -1.29, "N": -1.32}, "charges_of_unlike_sites_e": {"C1": -0.03, "C2": -0.04, "C3": -0.01, "C4": -0.04, "C5": 0.4, "C6": -0.02, "C7": 1.98, "C8": 0.37, "C9": -0.02, "C10": -0.03, "C11": -0.04, "C12": -0.03, "C13": -0.04, "C14": 0.62, "C15": -0.03, "C16": 0.51, "H1": 0.07, "H2": 0.06, "H3": 0.49, "H4": 0.07, "H5": 0.51, "H6": 0.05, "H7": 0.07, "H8": 0.05, "H9": 0.04, "H10": 0.09, "H11": 0.05, "H12": 0.08, "H13": 0.07, "N1": -1.32, "N2": -1.35, "N3": -1.28}, "mean_basin_volumes_Å3": {"C": 10.1, "H": 6.0, "O": 16.3, "N": 14.9}}, "structure": {"cell": {"a": 12.252, "b": 4.574, "c": 10.827, "beta": 97.31}, "sites": [["C", "2a", 0, 0.0193, 0], ["C", "2a", 0.005, 0.4638, 0.7498], ["C", "2a", 0.0444, 0.3366, 0.3443], ["C", "2a", 0.1097, 0.0859, 0.0261], ["C", "2a", 0.1576, 0.2656, 0.3752], ["C", "2a", 0.189, 0.0578, 0.465], ["C", "2a", 0.312, 0.2547, 0.2541], ["C", "2a", 0.4647, 0.3243, 0.1304], ["C", "2a", 0.4823, 0.4603, 0.0194], ["C", "2a", 0.5365, 0.1056, 0.1806], ["C", "2a", 0.571, 0.3792, 0.9591], ["C", "2a", 0.6243, 0.0247, 0.1185], ["C", "2a", 0.6425, 0.1598, 0.0078], ["C", "2a", 0.8229, 0.4403, 0.2969], ["C", "2a", 0.8941, 0.4144, 0.7248], ["C", "2a", 0.9651, 0.1946, 0.4098], ["H", "2a", 0.0617, 0.3513, 0.6968], ["H", "2a", 0.1362, 0.2526, 0.0943], ["H", "2a", 0.2356, 0.3715, 0.8037], ["H", "2a", 0.2753, 0.0041, 0.4882], ["H", "2a", 0.3642, 0.3539, 0.6928], ["H", "2a", 0.4272, 0.3665, 0.4822], ["H", "2a", 0.5241, 0.0027, 0.2678], ["H", "2a", 0.584, 0.4907, 0.8738], ["H", "2a", 0.6792, 0.1467, 0.6574], ["H", "2a", 0.7112, 0.0913, 0.9604], ["H", "2a", 0.7348, 0.4788, 0.279], ["H", "2a", 0.861, 0.2679, 0.6507], ["H", "2a", 0.9382, 0.1314, 0.0457], ["O", "2a", 0.3166, 0.0157, 0.7562], ["N", "2a", 0.2363, 0.4066, 0.3118], ["N", "2a", 0.3777, 0.4258, 0.1923], ["N", "2a", 0.8556, 0.2526, 0.386]], "relaxed_in": "r²SCAN+rVV10", "starting_structure": "a measured one from the Crystallography Open Database"}, "ground_state": {"method": "r²SCAN+rVV10", "program": "our DFT code", "energy_above_hull_meV_per_atom": 173, "magnetic_order": "none"}, "notes_on_the_results": {"notes": ["The remaining notes are on the crystal's structure and ground state.", "Its volume ends 7% smaller than in the measured structure from which it began. The calculation leaves out thermal and zero-point expansion."]}, "run_times": {"this_property": ["Our DFT code, r²SCAN+rVV10 single point with Bader charges (66 atoms, 72 k-points): 75 s on 16 vCPUs (Intel Xeon)."]}}